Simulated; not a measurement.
{"material": "amorphous SiO₂/largely crystalline HfO₂ with an oxide layer of 75% Sr and 25% La", "family": "dipole layers between amorphous silica and largely crystalline hafnia", "design": {"dopant": "La", "codopant": "Sr", "share": 75}, "added_cations_1e14_per_cm2": {"La": 1.81, "Sr": 5.44}, "method": "Learned potentials made this structure. NEP89 quenched the two films, and PET-MAD relaxed them, and then, with every mass set to 25 u, melted the middle of the stack at 5000 K, held it at 3200 K for 4.5 ps, cooled it to 1400 K in 9 ps and then to 100 K, and relaxed it. r²SCAN at 500 eV (PAW, Γ point, dipole correction) then relaxed it for up to 12 steps, towards 0.12 eV/Å. Atoms tagged 0 stayed where the potentials put them, and those tagged 2 moved as one body. The undoped stacks' and crystalline oxides' values were calculated beforehand in the DFT code, with the same PAW files. A threshold shift is the vacuum step of a blank, which is the same stack with a layer of HfO₂, less this stack's.", "check_against_measurements": "This method missed its check: for six elements, differences between mean shifts were 0.32 V off, where 0.25 was allowed and predicting no change gives 0.44. That supports a large change's direction, and not its size. The other quantities are unchecked. Measured with Sr alone, in other stacks: the most negative of five caps of unknown dose (Kirsch et al., Applied Physics Letters, 2008), whose shifts were 0.25 to 0.6 V in size (Sivasubramani et al., VLSI Symposium 2007).", "limits": "There is no silicon channel, gate metal or fixed charge, and the layer was put at the interface by hand. The potentials have no explicit long-range electrostatics. PET-MAD's energies favour large dipoles more than r²SCAN's do, so it probably exaggerates differences between layers. The slab's free faces can set its gap. The melt's height is fixed by an assumed volume for each oxide, which the added thickness mostly repeats.", "note": "This is one small glass. Its step scatters from glass to glass by 0.6 to 1.2 V, depending on the layer, so only the mean of many is a prediction. A state's shares are as the DFT code divides it among the atoms, and another division would give other shares.", "zero_of_the_shifts": "The blank only adds HfO₂ to HfO₂, which should shift nothing, yet its vacuum step lies 0.26 ± 0.05 V from that of the stack with no layer, for an unknown cause. So the zero of these shifts is unsure by about that much, and those from the blank were mostly more negative than the measured ones.", "threshold_shift_of_all_cells_V": {"mean": -1.017, "standard_error": 0.077, "cells": 128, "mean_from_the_stack_with_no_layer": -0.752}, "r2SCAN": {"vacuum_step_hafnia_less_silica_eV": -1.088, "slab_gap_eV": 4.216, "highest_filled_state_shares": {"O": 0.94, "Si": 0.0, "Hf": 0.04, "Sr": 0.01, "La": 0.0}, "lowest_empty_state_shares": {"O": 0.4, "Si": 0.0, "Hf": 0.6, "Sr": 0.0, "La": 0.0}, "threshold_shift_V": -0.615, "largest_force_left_eV_per_angstrom": 0.089, "dopants": {"La": {"effective_coordination_number": 4.89, "oxygen_bond_angstrom": 2.412, "share_of_its_oxygens_on_Si": 0.45, "share_of_its_oxygens_on_Hf": 0.55}, "Sr": {"effective_coordination_number": 5.17, "oxygen_bond_angstrom": 2.509, "share_of_its_oxygens_on_Si": 0.41, "share_of_its_oxygens_on_Hf": 0.67}}, "Si_O_Si_bridges": 42, "oxygens_on_one_Si": 12, "O_O_bonds": 0}, "structure_from_the_learned_potentials": {"cell_angstrom": [10.5, 10.5, 29.0], "elements": "O O O O O Si Si Si Si O Si Si O O O O O O O O Si Si O O Si Si O O O O Si O O Si Si O O Si O O Si Si Si Si O Si O O O O O O Si Si O O O Si O O O O O Si O O O O O Si O O Hf O Hf Hf Hf Hf O O O O O O O O O O O Hf O O O O O O O O O O O O O O Hf Hf Hf O O O O O Hf Hf Hf O O O O O Hf Hf Hf Hf Hf Hf O Hf O Hf Hf O O O O O Hf Hf O O Hf O O O Sr O Sr O La O O O Sr O O O Sr La O Sr Sr", "tags": "01101001111001001110010101100011110000111111101110000111000000000011100122111121112121122122212112121221121221212121121212212222112211112122211211111111111111111", "positions_angstrom": [[1.5, 6.109, 8.563], [1.378, 2.249, 12.128], [0.401, 10.282, 11.708], [9.453, 1.032, 5.236], [9.691, 7.784, 13.778], [4.208, 8.184, 6.241], [9.647, 2.476, 6.031], [8.444, 8.071, 12.824], [9.988, 9.548, 10.57], [3.708, 9.414, 10.478], [7.222, 4.449, 9.536], [3.072, 6.487, 8.43], [7.533, 4.379, 7.933], [10.212, 4.853, 12.309], [8.498, 3.562, 5.618], [2.8, 2.696, 7.555], [2.19, 1.596, 9.805], [0.803, 3.869, 10.162], [5.342, 7.704, 11.557], [9.347, 2.106, 7.594], [7.524, 4.675, 6.346], [9.965, 4.669, 10.746], [7.769, 8.031, 7.675], [5.375, 2.58, 12.53], [6.704, 9.218, 7.705], [0.196, 7.016, 8.921], [7.558, 6.698, 12.49], [3.265, 4.152, 5.471], [8.193, 6.123, 5.962], [9.105, 8.671, 5.435], [1.926, 2.874, 10.739], [5.993, 0.746, 15.31], [9.295, 0.281, 9.718], [5.037, 3.661, 11.41], [9.963, 10.041, 5.748], [0.976, 9.902, 5.228], [5.645, 8.907, 6.52], [2.952, 1.328, 8.42], [5.866, 0.399, 10.966], [3.358, 3.621, 11.135], [6.291, 6.407, 11.513], [3.777, 7.9, 11.092], [0.326, 1.1, 12.738], [6.866, 1.876, 16.089], [9.846, 6.069, 9.91], [2.338, 2.895, 5.999], [9.327, 1.679, 12.868], [3.572, 6.738, 9.947], [6.844, 5.956, 10.043], [3.351, 7.867, 7.594], [0.69, 3.065, 5.867], [9.98, 10.101, 7.37], [4.397, 5.188, 6.109], [4.993, 10.212, 9.838], [5.88, 9.096, 9.074], [6.448, 1.949, 17.716], [5.934, 4.643, 5.906], [2.359, 10.478, 5.843], [3.961, 5.355, 7.678], [3.424, 9.337, 5.421], [2.252, 0.192, 7.475], [2.692, 1.472, 5.249], [4.458, 0.77, 8.684], [8.807, 7.499, 6.568], [10.143, 7.243, 7.431], [4.354, 6.725, 5.494], [0.34, 8.469, 9.681], [8.544, 3.919, 10.358], [5.937, 3.541, 10.037], [9.003, 0.622, 8.151], [7.481, 0.161, 7.722], [2.744, 7.68, 12.28], [3.88, 4.986, 23.343], [5.03, 3.235, 23.768], [2.458, 8.544, 19.438], [3.182, 7.262, 16.603], [5.108, 3.641, 18.638], [2.411, 3.443, 16.439], [10.28, 3.245, 23.772], [3.348, 9.109, 15.814], [6.687, 6.688, 20.138], [3.155, 10.302, 18.557], [2.588, 3.242, 23.719], [9.515, 6.048, 18.949], [5.351, 4.986, 21.954], [6.571, 3.269, 20.125], [4.399, 4.113, 16.791], [5.35, 8.488, 21.951], [10.277, 10.244, 23.767], [4.164, 0.071, 16.849], [7.835, 10.242, 23.717], [7.877, 8.492, 21.76], [5.351, 1.489, 21.949], [1.496, 8.005, 17.795], [2.585, 10.239, 23.714], [3.357, 1.698, 16.069], [8.019, 5.868, 15.653], [2.629, 1.494, 21.759], [1.254, 1.969, 17.762], [2.628, 8.493, 21.755], [2.403, 3.78, 14.574], [5.027, 10.238, 23.764], [5.025, 6.736, 23.766], [6.712, 3.313, 15.298], [6.147, 8.44, 19.064], [1.216, 10.244, 22.241], [2.146, 1.416, 19.507], [7.878, 4.99, 21.762], [10.276, 6.741, 23.768], [4.088, 5.016, 19.516], [7.833, 6.745, 23.717], [5.047, 6.744, 15.903], [6.469, 3.238, 22.242], [7.559, 1.487, 19.52], [1.219, 3.245, 22.243], [7.764, 8.111, 18.067], [6.687, 4.937, 17.996], [7.88, 1.494, 21.761], [5.732, 9.571, 17.461], [7.837, 3.242, 23.719], [7.95, 5.123, 19.594], [3.878, 8.487, 23.34], [9.128, 8.491, 23.345], [9.797, 2.296, 17.478], [6.465, 6.738, 22.243], [9.131, 4.991, 23.346], [2.584, 6.743, 23.71], [3.883, 1.488, 23.343], [1.46, 6.834, 20.163], [6.24, 5.147, 16.095], [6.466, 10.24, 22.242], [0.1, 8.493, 21.955], [9.134, 0.677, 18.701], [4.125, 7.745, 18.668], [1.105, 0.657, 14.054], [2.001, 5.201, 17.621], [9.132, 1.494, 23.346], [2.186, 5.043, 19.627], [0.101, 1.497, 21.955], [2.629, 4.988, 21.757], [1.214, 6.742, 22.239], [1.206, 10.14, 20.135], [8.816, 3.25, 18.908], [0.099, 4.992, 21.953], [3.362, 1.781, 13.708], [10.487, 3.845, 16.302], [1.378, 8.798, 13.948], [8.498, 1.668, 16.038], [7.081, 0.81, 12.724], [5.363, 5.148, 12.05], [3.835, 2.217, 18.993], [7.438, 9.165, 13.497], [2.006, 5.505, 13.039], [6.659, 10.21, 20.056], [8.814, 8.762, 11.357], [1.821, 6.724, 15.293], [9.492, 8.732, 19.601], [10.318, 6.183, 16.781], [1.372, 3.263, 20.125], [9.019, 3.886, 14.2], [7.019, 8.483, 15.757]]}, "structure_after_r2SCAN": {"cell_angstrom": [10.5, 10.5, 29.0], "elements": "O O O O O Si Si Si Si O Si Si O O O O O O O O Si Si O O Si Si O O O O Si O O Si Si O O Si O O Si Si Si Si O Si O O O O O O Si Si O O O Si O O O O O Si O O O O O Si O O Hf O Hf Hf Hf Hf O O O O O O O O O O O Hf O O O O O O O O O O O O O O Hf Hf Hf O O O O O Hf Hf Hf O O O O O Hf Hf Hf Hf Hf Hf O Hf O Hf Hf O O O O O Hf Hf O O Hf O O O Sr O Sr O La O O O Sr O O O Sr La O Sr Sr", "tags": "01101001111001001110010101100011110000111111101110000111000000000011100122111121112121122122212112121221121221212121121212212222112211112122211211111111111111111", "positions_angstrom": [[1.5, 6.109, 8.563], [1.323, 2.251, 12.082], [0.392, 10.269, 11.688], [9.453, 1.032, 5.236], [9.663, 7.712, 13.764], [4.208, 8.184, 6.241], [9.647, 2.476, 6.031], [8.446, 8.032, 12.778], [9.994, 9.525, 10.55], [3.659, 9.387, 10.416], [7.174, 4.469, 9.515], [3.072, 6.487, 8.43], [7.533, 4.379, 7.933], [10.184, 4.849, 12.254], [8.498, 3.562, 5.618], [2.8, 2.696, 7.555], [2.172, 1.583, 9.792], [0.736, 3.839, 10.096], [5.31, 7.723, 11.547], [9.347, 2.106, 7.594], [7.524, 4.675, 6.346], [9.921, 4.661, 10.697], [7.769, 8.031, 7.675], [5.334, 2.613, 12.468], [6.704, 9.218, 7.705], [0.196, 7.014, 8.914], [7.53, 6.678, 12.446], [3.265, 4.152, 5.471], [8.193, 6.123, 5.962], [9.105, 8.671, 5.435], [1.875, 2.874, 10.698], [5.887, 0.678, 15.154], [9.295, 0.26, 9.708], [4.978, 3.69, 11.357], [9.963, 10.041, 5.748], [0.976, 9.902, 5.228], [5.645, 8.907, 6.52], [2.952, 1.328, 8.42], [5.774, 0.371, 11.005], [3.3, 3.641, 11.084], [6.253, 6.423, 11.474], [3.745, 7.896, 11.074], [0.278, 1.1, 12.694], [6.752, 1.803, 15.961], [9.818, 6.061, 9.868], [2.338, 2.895, 5.999], [9.278, 1.673, 12.783], [3.571, 6.715, 9.947], [6.799, 5.983, 9.998], [3.351, 7.867, 7.594], [0.69, 3.065, 5.867], [9.98, 10.101, 7.37], [4.397, 5.188, 6.109], [4.962, 10.192, 9.832], [5.887, 9.1, 9.076], [6.319, 1.856, 17.57], [5.934, 4.643, 5.906], [2.359, 10.478, 5.843], [3.961, 5.355, 7.678], [3.424, 9.337, 5.421], [2.252, 0.192, 7.475], [2.692, 1.472, 5.249], [4.458, 0.77, 8.684], [8.807, 7.499, 6.568], [10.143, 7.243, 7.431], [4.354, 6.725, 5.494], [0.367, 8.462, 9.665], [8.481, 3.93, 10.354], [5.871, 3.575, 9.98], [9.003, 0.622, 8.151], [7.481, 0.161, 7.722], [2.708, 7.691, 12.258], [3.751, 4.914, 23.182], [4.901, 3.163, 23.607], [2.356, 8.481, 19.304], [3.07, 7.172, 16.5], [4.984, 3.583, 18.499], [2.309, 3.363, 16.312], [10.151, 3.172, 23.611], [3.244, 9.034, 15.71], [6.584, 6.618, 19.972], [3.05, 10.241, 18.434], [2.459, 3.17, 23.558], [9.384, 5.98, 18.769], [5.221, 4.914, 21.793], [6.446, 3.199, 19.966], [4.29, 4.054, 16.653], [5.22, 8.416, 21.79], [10.147, 10.172, 23.606], [4.056, 0.0, 16.729], [7.706, 10.17, 23.556], [7.748, 8.42, 21.599], [5.222, 1.417, 21.788], [1.392, 7.943, 17.66], [2.456, 10.167, 23.553], [3.279, 1.634, 15.945], [7.891, 5.81, 15.506], [2.5, 1.422, 21.598], [1.124, 1.889, 17.603], [2.498, 8.421, 21.594], [2.338, 3.727, 14.463], [4.898, 10.166, 23.603], [4.896, 6.664, 23.606], [6.596, 3.237, 15.168], [6.058, 8.376, 18.916], [1.086, 10.172, 22.08], [2.014, 1.348, 19.349], [7.749, 4.918, 21.601], [10.147, 6.669, 23.607], [3.956, 4.952, 19.358], [7.704, 6.673, 23.556], [4.941, 6.687, 15.789], [6.34, 3.166, 22.081], [7.453, 1.413, 19.369], [1.09, 3.173, 22.082], [7.673, 8.064, 17.913], [6.581, 4.854, 17.838], [7.751, 1.422, 21.6], [5.621, 9.498, 17.319], [7.708, 3.17, 23.558], [7.835, 5.046, 19.435], [3.749, 8.415, 23.179], [8.999, 8.419, 23.184], [9.673, 2.233, 17.32], [6.336, 6.666, 22.082], [9.002, 4.919, 23.185], [2.455, 6.671, 23.549], [3.754, 1.416, 23.182], [1.332, 6.768, 20.004], [6.116, 5.076, 15.951], [6.337, 10.168, 22.081], [-0.03, 8.421, 21.794], [9.018, 0.607, 18.541], [4.022, 7.684, 18.543], [1.037, 0.667, 14.024], [1.909, 5.141, 17.47], [9.003, 1.421, 23.185], [2.054, 4.975, 19.474], [-0.028, 1.425, 21.795], [2.5, 4.916, 21.596], [1.084, 6.67, 22.078], [1.085, 10.065, 19.976], [8.694, 3.17, 18.756], [-0.03, 4.92, 21.792], [3.338, 1.735, 13.603], [10.346, 3.794, 16.152], [1.323, 8.8, 13.909], [8.377, 1.582, 15.887], [7.033, 0.801, 12.737], [5.312, 5.172, 11.999], [3.694, 2.167, 18.831], [7.456, 9.15, 13.427], [1.955, 5.491, 12.965], [6.516, 10.151, 19.899], [8.848, 8.685, 11.312], [1.722, 6.662, 15.172], [9.436, 8.606, 19.417], [10.178, 6.15, 16.574], [1.237, 3.193, 19.964], [8.909, 3.871, 14.061], [6.884, 8.408, 15.624]]}, "run_times": ["melt and quench of 2 cells with the learned potential PET-MAD, 64 runs (161 atoms): 2,054 to 5,359 s each on 4 vCPUs (AMD EPYC, Intel Xeon).", "r²SCAN relaxation, 128 runs (161 atoms): 134 to 1,491 s each on 16 vCPUs (AMD EPYC, Intel Xeon).", "HSE06 single point, 4 runs (161 atoms): 350 to 534 s each on 16 vCPUs (AMD EPYC)."]}